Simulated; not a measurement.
{"formula": "Ce2PuN4", "space_group": "Pbam", "property": "refractive index and optical absorption", "method": {"name": "r²SCAN by independent particles, moved to HSE06's gap, without excitons, local fields, phonons or spin–orbit coupling", "program": "dft", "known_error": "We have no test on magnets, and in our tests on 54 other crystals with direct gaps over 1.2 eV, it missed the refractive index measured below the gap by 3% on average."}, "notes": ["Spin–orbit coupling, which is left out, splits a partly filled f shell, and may change the gap and this spectrum markedly.", "The onsets share the error of HSE06's gap. We have no test on such magnets, and in our tests on four magnetic dioxides of actinides HSE06 missed the measured gap by 0.3 eV on average.", "The remaining notes are on the crystal's structure and ground state.", "r²SCAN leaves the 4f electron of trivalent Ce at the Fermi level, which can make an insulator a metal. A partly filled 4f shell has several states in r²SCAN, and a calculation can end in one that is up to 0.1 eV per atom above the lowest.", "A partly filled 5f shell has several states in r²SCAN, and a calculation can end in one that is up to 0.1 eV per atom above the lowest, with another gap and another ranking of the magnetic orders.", "r²SCAN puts the filled 5f levels of plutonium too high and the empty ones too low, so the real gap may be much wider than r²SCAN's.", "The ground state's two gaps alone don't show whether spin–orbit coupling has inverted the bands.", "r²SCAN can choose the wrong magnetic order, or give one to a crystal that really has none."], "caution": "Some of these results are doubtful; see the notes after them.", "structure": {"cell": {"a": 5.873, "b": 10.19, "c": 3.548}, "sites": [["Ce", "4g", 0.0507, 0.328, 0], ["Pu", "2b", 0, 0, 0.5], ["N", "4g", 0.2542, 0.0341, 0], ["N", "4h", 0.1706, 0.8007, 0.5]], "relaxed_in": "r²SCAN", "starting_structure": "a calculated one from the Alexandria database"}, "values": {"refractive_index_at_long_wavelengths": 3.77, "electronic_permittivity": 14.2, "refractive_index_at_589_nm": 3.08, "refractive_index_at_589_nm_by_polarisation": {"along a": 3.35, "along b": 2.94, "along c": 3.05}, "birefringence_at_long_wavelengths": 0.135, "birefringence_at_589_nm": 0.409, "abbe_number": null, "onset_of_direct_absorption_at_1_per_μm_eV": 1.05, "onset_above_band_gap_eV": 0.0, "onset_of_direct_absorption_at_10_per_μm_eV": 1.09, "direct_absorption_at_589_nm_per_μm": 32, "efficiency_of_an_ideal_solar_cell_0.5_μm_thick_by_direct_absorption_percent": 31.9}, "ground_state": {"method": "r²SCAN", "program": "dft", "energy_above_hull_meV_per_atom": 0, "magnetic_order": "ferromagnetic"}, "notes_on_the_results": {"notes": ["Every transition is moved up by 0.88 eV, which makes the least direct gap 1.05 eV, as in HSE06. That is also its band gap.", "The transition across r²SCAN's least direct gap, at Γ, is weak: its Kane energy 2|p|²/m is 0.11 eV, as a mean over polarisations (0.00 along a, 0.00 along b and 0.33 along c). The first transition at that point whose mean Kane energy is 1 eV or more lies 2.96 eV higher. But absorption is strong just above that gap, so the transition across the least direct gap doesn't describe the edge.", "Some polarisation reaches 1 per μm at 1.05 eV, and at 1.27 eV all of them do, a spread of 0.21 eV. By axis, it is first reached at 1.11 eV along a, 1.27 eV along b and 1.05 eV along c.", "Up to 8 eV, the mean ε₂, smoothed by 0.1 eV, has peaks of 15 at 1.6 eV and 10 at 3.1 eV.", "Light of 589 nm lies above the direct gap, so the index there is the real part of a complex one, which we haven't tested and which can change fast with the wavelength. The mean index rises by 0.2535 from 656 to 486 nm, for an Abbe number of 8.1, which doesn't count, since the crystal absorbs at or near those wavelengths.", "Sunlight (AM1.5G) offers 45.4 mA/cm² above the band gap of 1.05 eV, of which a film 500 nm thick on a mirror, with no reflection at its front, absorbs 45.4. With only the radiative loss of a perfect absorber with that gap, a film's efficiency would be 31.9%. That is as uncertain as the absorption near the edge.", "The shift exceeds the gap that it corrects, so the strength of the absorption near the edge is uncertain. Where that absorption is strong, the index is uncertain too, even at long wavelengths. In a magnet one shift for all transitions is crude, and those within an ion's own shell, which colour many such crystals, are missing. With Pu, spin–orbit coupling could lower the edge by anything from almost nothing to about 1.2 eV, and no value from this spectrum is corrected for that. If p, d or f levels of Pu form a band edge, spin–orbit coupling mixes them, which can brighten a weak or forbidden transition, though not one that parity forbids, and can shrink the spread between polarisations. r²SCAN misplaces the f levels of Ce and Pu, so the transitions from or to them are unreliable.", "The remaining notes are on the crystal's structure and ground state.", "The ground state's moments on plutonium are the spins alone, without the orbital moments that spin–orbit coupling brings. The real moments on plutonium, and their order, may be quite different, or they may vanish.", "The gap depends on the magnetic order: on the k-points of the final runs in r²SCAN, an order with opposed spins at +7.3 meV per Pu has a gap about 0.3 eV wider than the given order's."]}, "run_times": {"this_property": ["HSE06 single point with band energies, 2 runs (14 atoms, 30 k-points, bands at 9 k-points, spin-polarised): 4.1 to 7.9 min each on 16 vCPUs.", "PBEsol+U single point, 2 runs (14 atoms, 18 k-points, spin-polarised): 30 to 59 s each on 4 vCPUs (Intel Xeon).", "PBEsol+U search for the lowest filling of the orbitals (14 atoms, 18 k-points, spin-polarised, light settings): 2.7 min on 4 vCPUs (Intel Xeon).", "r²SCAN single point with independent-particle optics, 2 runs (14 atoms, 192 k-points, spin-polarised): 72 s (1 k-point for the optics, 89 empty bands) and 5.3 min (117 empty bands, k·p interpolation between the k-points) on 16 vCPUs.", "Together these used 5.2 vCPU-hours."]}}